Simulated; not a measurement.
{"formula": "Y4N2SeS2", "space_group": "C2/m", "property": "Seebeck coefficient against doping and temperature", "of": {"carriers": "electrons"}, "method": {"name": "Boltzmann equation at a constant relaxation time, on r²SCAN's bands with spin–orbit coupling", "program": "The DFT code and BoltzTraP2 26.3.1", "known_error": "In our only tests with gaps over 1 eV in r²SCAN, on three oxides and TiCoSb, whose gaps reach 2.2 eV, it fell short of all 14 measured coefficients, typically by a third."}, "notes": ["BoltzTraP2 interpolated the bands from 405 k-points that symmetry leaves distinct, and misses further points near the edges by about 1 meV.", "Each mass is that of one parabolic band with as many electrons and the same conductivity or Seebeck coefficient.", "While one sign of carrier conducts, the coefficient depends on how the relaxation time changes with energy, and not on its length. The second set of values has scattering in proportion to the density of states, which in doped crystals missed measurements by more, nearly always falling short, and sometimes had the wrong sign.", "The highest power factor is sought among the dopings of 10¹⁷ to 10²¹ per cm³ that give the coefficient the carriers' own sign, and leave the Fermi level within 0.5 eV of the gap.", "Doping only moves the Fermi level in the static crystal's bands, which is crude at 10²¹ per cm³. Phonon drag and polarons are left out, and whether the crystal can be so doped or so heated isn't calculated.", "The remaining notes are on the crystal's structure and ground state.", "The gap in r²SCAN is typically 20 to 30% too narrow, by our tests."], "caution": "Some of these results are doubtful; see the notes after them.", "values": {"net_doping_per_cm3": [1e+18, 1e+19, 1e+20, 1e+21], "seebeck_coefficient_microvolt_per_K": {"300 K": [-561, -364, -177, -30], "600 K": [-636, -438, -241, -60], "900 K": [-672, -474, -276, -84]}, "seebeck_coefficient_with_scattering_by_density_of_states_microvolt_per_K": {"300 K": [-515, -319, -145, -27], "600 K": [-614, -416, -226, -52], "900 K": [-658, -460, -264, -75]}, "seebeck_coefficient_by_axis_microvolt_per_K": {"best conducting": {"300 K": [-561, -364, -177, -28], "600 K": [-634, -436, -239, -58], "900 K": [-670, -471, -273, -84]}, "second": {"300 K": [-574, -377, -190, -36], "600 K": [-654, -456, -258, -64], "900 K": [-686, -488, -289, -85]}, "third": {"300 K": [-527, -328, -130, -27], "600 K": [-583, -385, -189, -58], "900 K": [-628, -431, -236, -97]}}, "conductivity_over_relaxation_time_1e18_per_ohm_m_s": {"300 K": [0.027, 0.27, 2.7, 25], "600 K": [0.026, 0.26, 2.6, 25], "900 K": [0.026, 0.26, 2.6, 24]}, "conductivity_over_relaxation_time_by_axis_1e18_per_ohm_m_s": {"best conducting": {"300 K": [0.059, 0.59, 5.9, 53], "600 K": [0.058, 0.58, 5.8, 52], "900 K": [0.056, 0.56, 5.6, 51]}, "second": {"300 K": [0.015, 0.16, 1.6, 21], "600 K": [0.017, 0.17, 1.8, 20], "900 K": [0.018, 0.18, 1.9, 19]}, "third": {"300 K": [0.0059, 0.058, 0.49, 1.7], "600 K": [0.004, 0.039, 0.35, 1.8], "900 K": [0.0031, 0.031, 0.28, 1.9]}}, "undoped_seebeck_coefficient_microvolt_per_K": {"900 K": 144}, "undoped_seebeck_coefficient_with_scattering_by_density_of_states_microvolt_per_K": {"900 K": 306}, "undoped_seebeck_coefficient_by_axis_microvolt_per_K": {"best conducting": {"900 K": 1051}, "second": {"900 K": -585}, "third": {"900 K": -637}}, "undoped_conductivity_over_relaxation_time_1e18_per_ohm_m_s": {"900 K": 0.00019}, "undoped_conductivity_over_relaxation_time_by_axis_1e18_per_ohm_m_s": {"best conducting": {"900 K": 0.00026}, "second": {"900 K": 0.00024}, "third": {"900 K": 7.6e-05}}, "undoped_carriers_of_each_sign_per_cm3": {"900 K": 3200000000000000.0}, "fermi_level_above_the_conduction_band_bottom_eV": {"300 K": [-0.1, -0.04, 0.03, 0.24], "600 K": [-0.26, -0.14, -0.01, 0.24], "900 K": [-0.43, -0.25, -0.06, 0.23]}, "conductivity_mass_in_electron_masses": {"300 K": [1.1, 1.1, 1.1, 1.1], "600 K": [1.1, 1.1, 1.1, 1.1], "900 K": [1.1, 1.1, 1.1, 1.2]}, "seebeck_mass_in_electron_masses": {"300 K": [1.7, 1.7, 1.7, 1.0], "600 K": [1.5, 1.5, 1.5, 1.0], "900 K": [1.3, 1.3, 1.3, 0.99]}, "highest_power_factor_over_relaxation_time_1e10_W_per_m_K2_s": {"300 K": 8.7, "600 K": 18, "900 K": 25}, "doping_at_that_power_factor_per_cm3": {"300 K": 2e+20, "600 K": 3e+20, "900 K": 3e+20}, "seebeck_coefficient_at_that_power_factor_microvolt_per_K": {"300 K": -143, "600 K": -165, "900 K": -171}, "gap_of_these_bands_eV": 1.72}, "structure": {"cell": {"a": 12.991, "b": 3.854, "c": 10.015, "beta": 128.26}, "sites": [["Y", "4i", 0.2411, 0, 0.3551], ["Y", "4i", 0.4378, 0, 0.1547], ["N", "4i", 0.3563, 0, 0.6364], ["Se", "2a", 0, 0, 0], ["S", "4i", 0.1746, 0, 0.7822]], "relaxed_in": "r²SCAN", "starting_structure": "a calculated one, made by putting other elements into a structure from the Materials Project or the Crystallography Open Database and relaxing it with the learned potential PET-OMat"}, "ground_state": {"method": "r²SCAN", "program": "dft", "energy_above_hull_meV_per_atom": 19, "magnetic_order": "none"}, "notes_on_the_results": {"notes": ["The bands have a gap of 1.72 eV, against a gap of 1.72 eV without spin–orbit coupling.", "Within 0.3 eV of their bottom, the conduction bands have minima at the zone-boundary point k = (1, 0, 0) (one valley). Here k is in the reciprocal axes of the conventional cell. Valleys with a barrier of under 15 meV between them count as one.", "The undoped values hang on the gap, and the coefficient above all on the assumption that electrons and holes have the same relaxation time. At 900 K they hold only for a perfect crystal, since a real one's defects can outnumber so few carriers. At 900 K the coefficient can be tens of μV/K off, since the sums count no state over 18 kT from the Fermi level. At 300 and 600 K the gap is too wide for the sums to give them.", "The values without an axis are for grains of all orientations side by side. In so low a symmetry the axes are the conductivity's principal ones, which are found anew at each doping and temperature. It can conduct under 5% as well along the third as it does at best, so the coefficient there is of little use."]}, "run_times": {"this_property": ["r²SCAN+SOC single point with band energies, 3 runs (9 atoms, 48 k-points): from 9 s (bands at 58 k-points) to 48 s (bands at 218 k-points) on 16 vCPUs, summing to 89 s.", "BoltzTraP2, band interpolation and Boltzmann transport (9 atoms, 6 bands, 405 irreducible k-points): 5 s on 4 vCPUs (Intel Xeon).", "BoltzTraP2, band interpolation and search for valleys (9 atoms, 6 bands, 405 irreducible k-points): 3 s on 4 vCPUs (Intel Xeon).", "Together these used 24 vCPU-minutes."]}}